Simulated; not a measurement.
{"formula": "C7H17CoF3N5O6S", "space_group": "P2_1", "property": "Bader charges", "method": {"name": "r²SCAN+rVV10, with Bader's analysis of the density", "program": "our DFT code", "known_error": "In our tests on over 100 crystals, our DFT code's and VASP's mean charges of an element differed by 0.01 e in the median, and by about 0.3 e at most, in perchlorates, where our DFT code's match a calculation with all the electrons."}, "notes": ["Sites are numbered by element in the order of the structure's list, and are given only where an element's atoms differ by 0.05 e or more.", "A Bader charge is not an oxidation state: in a salt it's usually smaller, and in an alloy it also counts how the atoms share the space.", "Our own script averages the atoms' charges, and gives any maximum of the density on a bond between two like atoms of a non-metal or metalloid to those atoms.", "The remaining notes are on the crystal's structure and ground state.", "In a crystal of molecules, the gap in r²SCAN+rVV10 was typically 35 to 45% narrower than by G₀W₀ in our tests."], "values": {"mean_charges_e": {"Co": 1.32, "C": 0.9, "O": -1.32, "N": -1.13, "H": 0.26, "S": 3.51, "F": -0.68}, "charges_of_unlike_sites_e": {"C1": 0.31, "C2": 0.32, "C3": 0.32, "C4": 0.33, "C5": 1.7, "C6": 1.79, "C7": 1.54, "O1": -1.19, "O2": -1.39, "O3": -1.27, "O4": -1.26, "O5": -1.4, "O6": -1.4, "N1": -1.1, "N2": -1.11, "N3": -1.08, "N4": -1.11, "N5": -1.27, "H1": 0.05, "H2": 0.48, "H3": 0.04, "H4": 0.06, "H5": 0.08, "H6": 0.07, "H7": 0.44, "H8": 0.05, "H9": 0.41, "H10": 0.46, "H11": 0.44, "H12": 0.05, "H13": 0.06, "H14": 0.44, "H15": 0.45, "H16": 0.47, "H17": 0.44}, "mean_basin_volumes_Å3": {"Co": 7.5, "C": 6.3, "O": 16.4, "N": 11.6, "H": 4.6, "S": 4.8, "F": 15.0}}, "structure": {"cell": {"a": 6.544, "b": 11.623, "c": 9.093, "beta": 96.69}, "sites": [["Co", "2a", 0.1751, 0.0003, 0.036], ["C", "2a", 0.0332, 0.1583, 0.23], ["C", "2a", 0.0884, 0.5157, 0.2312], ["C", "2a", 0.0844, 0.0534, 0.3246], ["C", "2a", 0.0891, 0.0947, 0.7495], ["C", "2a", 0.3564, 0.7927, 0.0235], ["C", "2a", 0.4516, 0.3152, 0.531], ["C", "2a", 0.4737, 0.3732, 0.9087], ["O", "2a", 0.1825, 0.8411, 0.983], ["O", "2a", 0.2139, 0.8467, 0.5864], ["O", "2a", 0.2924, 0.3373, 0.8807], ["O", "2a", 0.3888, 0.6883, 0.0143], ["O", "2a", 0.4173, 0.6721, 0.656], ["O", "2a", 0.4621, 0.3599, 0.25], ["N", "2a", 0.0773, 0.9535, 0.2228], ["N", "2a", 0.1036, 0.5084, 0.0698], ["N", "2a", 0.1677, 0.1562, 0.1097], ["N", "2a", 0.2665, 0.0536, 0.8515], ["N", "2a", 0.4521, 0.9755, 0.1149], ["H", "2a", 0.0245, 0.5427, 0.5941], ["H", "2a", 0.0696, 0.4208, 0.7995], ["H", "2a", 0.0566, 0.1831, 0.7801], ["H", "2a", 0.0564, 0.4299, 0.2709], ["H", "2a", 0.052, 0.2376, 0.2936], ["H", "2a", 0.1258, 0.6552, 0.8207], ["H", "2a", 0.1198, 0.2168, 0.0319], ["H", "2a", 0.1249, 0.095, 0.6354], ["H", "2a", 0.1658, 0.8889, 0.2712], ["H", "2a", 0.1895, 0.5765, 0.0391], ["H", "2a", 0.1821, 0.4359, 0.0468], ["H", "2a", 0.2326, 0.5458, 0.2915], ["H", "2a", 0.24, 0.0594, 0.382], ["H", "2a", 0.3135, 0.1804, 0.1503], ["H", "2a", 0.3381, 0.9866, 0.8056], ["H", "2a", 0.3739, 0.1172, 0.8757], ["H", "2a", 0.4495, 0.5352, 0.835], ["S", "2a", 0.413, 0.7959, 0.6341], ["F", "2a", 0.2615, 0.2716, 0.5138], ["F", "2a", 0.4416, 0.761, 0.3532], ["F", "2a", 0.438, 0.4266, 0.5645]], "relaxed_in": "r²SCAN+rVV10", "starting_structure": "a measured one from the Crystallography Open Database"}, "ground_state": {"method": "r²SCAN+rVV10", "program": "our DFT code", "energy_above_hull_meV_per_atom": 179, "magnetic_order": "none"}, "notes_on_the_results": {"notes": ["The basins leave out 2% of the cell, where the density is under 0.001 electrons per bohr³."]}, "run_times": {"this_property": ["Our DFT code, r²SCAN+rVV10 single point with Bader charges (80 atoms, 60 k-points): 1.9 min on 16 vCPUs (Intel Xeon)."]}}